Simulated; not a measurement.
{"formula": "CdSe", "space_group": "F-43m", "property": "Seebeck coefficient against doping and temperature", "of": {"carriers": "electrons"}, "method": {"name": "Boltzmann equation at a constant relaxation time, on HSE06's bands with spin–orbit coupling, as our own script fitted them to its levels and r²SCAN's", "program": "The DFT code and BoltzTraP2 26.3.1", "known_error": "In our tests on 16 doped crystals with gaps under 1 eV in r²SCAN, it missed 66 measured coefficients by 20 μV/K in the median, and nine in ten by under 70."}, "notes": ["BoltzTraP2 interpolated the bands from 75 k-points that symmetry leaves distinct, and misses further points near the edges by about 1 meV.", "Each mass is that of one parabolic band with as many electrons and the same conductivity or Seebeck coefficient.", "While one sign of carrier conducts, the coefficient depends on how the relaxation time changes with energy, and not on its length. The second set of values has scattering in proportion to the density of states, which in doped crystals missed measurements by more, nearly always falling short, and sometimes had the wrong sign.", "The highest power factor is sought among the dopings of 10¹⁷ to 10²¹ per cm³ that give the coefficient the carriers' own sign, and leave the Fermi level within 0.5 eV of the gap.", "Doping only moves the Fermi level in the static crystal's bands, which is crude at 10²¹ per cm³. Phonon drag and polarons are left out, and whether the crystal can be so doped or so heated isn't calculated."], "caution": "Some of these results are doubtful; see the notes after them.", "values": {"net_doping_per_cm3": [1e+18, 1e+19, 1e+20, 1e+21], "seebeck_coefficient_microvolt_per_K": {"300 K": [-218, -73, null, null], "600 K": [-307, -134, null, null], "900 K": [-364, -180, null, null]}, "seebeck_coefficient_with_scattering_by_density_of_states_microvolt_per_K": {"300 K": [-169, -41, null, null], "600 K": [-251, -85, null, null], "900 K": [-302, -123, null, null]}, "conductivity_over_relaxation_time_1e18_per_ohm_m_s": {"300 K": [0.24, 2.1, null, null], "600 K": [0.22, 2.0, null, null], "900 K": [0.2, 1.9, null, null]}, "undoped_seebeck_coefficient_microvolt_per_K": {"900 K": -558}, "undoped_seebeck_coefficient_with_scattering_by_density_of_states_microvolt_per_K": {"900 K": -767}, "undoped_conductivity_over_relaxation_time_1e18_per_ohm_m_s": {"900 K": 0.00093}, "undoped_carriers_of_each_sign_per_cm3": {"900 K": 3900000000000000.0}, "fermi_level_above_the_conduction_band_bottom_eV": {"300 K": [0.01, 0.14, null, null], "600 K": [-0.05, 0.12, null, null], "900 K": [-0.13, 0.09, null, null]}, "conductivity_mass_in_electron_masses": {"300 K": [0.12, 0.13, null, null], "600 K": [0.13, 0.14, null, null], "900 K": [0.14, 0.15, null, null]}, "seebeck_mass_in_electron_masses": {"300 K": [0.11, 0.12, null, null], "600 K": [0.12, 0.12, null, null], "900 K": [0.12, 0.12, null, null]}, "highest_power_factor_over_relaxation_time_1e10_W_per_m_K2_s": {"300 K": 1.3, "600 K": 3.6, "900 K": 6.5}, "doping_at_that_power_factor_per_cm3": {"300 K": 3e+18, "600 K": 1e+19, "900 K": 2e+19}, "seebeck_coefficient_at_that_power_factor_microvolt_per_K": {"300 K": -133, "600 K": -136, "900 K": -135}, "gap_of_these_bands_eV": 1.39}, "structure": {"cell": {"a": 6.102}, "sites": [["Cd", "4a", 0, 0, 0], ["Se", "4c", 0.25, 0.25, 0.25]], "relaxed_in": "r²SCAN+rVV10", "starting_structure": "a calculated one from the Materials Project"}, "ground_state": {"method": "r²SCAN+rVV10", "program": "dft", "energy_above_hull_meV_per_atom": 0, "magnetic_order": "none"}, "notes_on_the_results": {"notes": ["The bands are r²SCAN's, corrected by a fit to HSE06's own levels at 58 k-points. Near the edges the fit misses a point that is left out of it by about 1 meV, on average.", "The bands have a gap of 1.39 eV, against a gap of 0.96 eV in r²SCAN with spin–orbit coupling.", "Within 0.3 eV of their bottom, the conduction bands have minima at Γ (one valley).", "The undoped values hang on the gap, and the coefficient above all on the assumption that electrons and holes have the same relaxation time. At 900 K they hold only for a perfect crystal, since a real one's defects can outnumber so few carriers. At 900 K the coefficient can be tens of μV/K off, since the sums count no state over 18 kT from the Fermi level. At 300 and 600 K the gap is too wide for the sums to give them.", "A null Seebeck coefficient at one doping is where the Fermi level would lie over 0.5 eV beyond the gap, which wasn't calculated.", "The remaining notes are on the crystal's structure and ground state.", "At its size, the gap in r²SCAN+rVV10 is typically 20 to 40% too narrow, by our tests, and can be under half the real one."]}, "run_times": {"this_property": ["r²SCAN single point, 2 runs (2 atoms): 1 s (6×6×6 k-mesh) and 3 s (9×9×9 k-mesh) on 4 vCPUs.", "r²SCAN single point with band energies, 2 runs (2 atoms, 6×6×6 k-mesh): 2 s (bands at 2 k-points) and 3 s (bands at 45 k-points) on 4 vCPUs (Intel Xeon).", "r²SCAN+SOC single point with band energies, 5 runs (2 atoms, 6×6×6 k-mesh): from 4 s (bands at 7 k-points) to 17 s (bands at 35 k-points) on 4 vCPUs, summing to 47 s.", "Gaussian-process model of a hybrid's correction to the bands, 3 runs: 1 s each on 4 vCPUs (AMD EPYC), summing to 3 s.", "HSE06+SOC single point with band energies, 2 runs (2 atoms, 5×5×5 k-mesh, light settings): 2.4 min (bands at 20 k-points) and 2.6 min (bands at 28 k-points) on 16 vCPUs.", "BoltzTraP2, band interpolation and Boltzmann transport (2 atoms, 8 bands, 75 irreducible k-points): 16 s on 4 vCPUs (AMD EPYC).", "BoltzTraP2, band interpolation and search for valleys (2 atoms, 8 bands, 75 irreducible k-points): 20 s on 4 vCPUs (AMD EPYC).", "Together these used 86 vCPU-minutes."]}}